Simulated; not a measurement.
{"material": "amorphous SiO₂/largely crystalline HfO₂ with an oxide layer of 75% Po and 25% Ra", "family": "dipole layers between amorphous silica and largely crystalline hafnia", "design": {"dopant": "Ra", "codopant": "Po", "share": 75}, "added_cations_1e14_per_cm2": {"Po": 5.44, "Ra": 1.81}, "method": "Learned potentials made this structure. NEP89 quenched the two films, and PET-MAD relaxed them, and then, with every mass set to 25 u, melted the middle of the stack at 5000 K, held it at 3200 K for 4.5 ps, cooled it to 1400 K in 9 ps and then to 100 K, and relaxed it. r²SCAN at 500 eV (PAW, Γ point, dipole correction) then relaxed it for up to 12 steps, towards 0.12 eV/Å. Atoms tagged 0 stayed where the potentials put them, and those tagged 2 moved as one body. The undoped stacks' and crystalline oxides' values were calculated beforehand in the DFT code, with the same PAW files. A threshold shift is the vacuum step of a blank, which is the same stack with a layer of HfO₂, less this stack's.", "check_against_measurements": "This method missed its check: for six elements, differences between mean shifts were 0.32 V off, where 0.25 was allowed and predicting no change gives 0.44. That supports a large change's direction, and not its size. The other quantities are unchecked. No measured shift was compared for Po. No measured shift was compared for Ra.", "limits": "There is no silicon channel, gate metal or fixed charge, and the layer was put at the interface by hand. The potentials have no explicit long-range electrostatics. PET-MAD's energies favour large dipoles more than r²SCAN's do, so it probably exaggerates differences between layers. The slab's free faces can set its gap. The melt's height is fixed by an assumed volume for each oxide, which the added thickness mostly repeats.", "note": "This is one small glass. Its step scatters from glass to glass by 0.6 to 1.2 V, depending on the layer, so only the mean of many is a prediction. A state's shares are as the DFT code divides it among the atoms, and another division would give other shares.", "zero_of_the_shifts": "The blank only adds HfO₂ to HfO₂, which should shift nothing, yet its vacuum step lies 0.26 ± 0.05 V from that of the stack with no layer, for an unknown cause. So the zero of these shifts is unsure by about that much, and those from the blank were mostly more negative than the measured ones.", "threshold_shift_of_all_cells_V": {"mean": -1.266, "standard_error": 0.074, "cells": 126, "mean_from_the_stack_with_no_layer": -0.997}, "r2SCAN": {"vacuum_step_hafnia_less_silica_eV": -0.103, "slab_gap_eV": 2.356, "highest_filled_state_shares": {"Si": 0.0, "O": 0.95, "Hf": 0.05, "Po": 0.0, "Ra": 0.0}, "lowest_empty_state_shares": {"Si": 0.0, "O": 0.48, "Hf": 0.05, "Po": 0.45, "Ra": 0.01}, "threshold_shift_V": -0.749, "largest_force_left_eV_per_angstrom": 0.055, "dopants": {"Po": {"effective_coordination_number": 3.79, "oxygen_bond_angstrom": 2.097, "share_of_its_oxygens_on_Si": 0.42, "share_of_its_oxygens_on_Hf": 0.58}, "Ra": {"effective_coordination_number": 6.65, "oxygen_bond_angstrom": 2.832, "share_of_its_oxygens_on_Si": 0.0, "share_of_its_oxygens_on_Hf": 1.0}}, "Si_O_Si_bridges": 42, "oxygens_on_one_Si": 12, "O_O_bonds": 0}, "structure_from_the_learned_potentials": {"cell_angstrom": [10.5, 10.5, 30.0], "elements": "Si O Si O O O O O O Si O O O O Si Si O Si O Si O O O O Si O Si Si O O Si O O Si Si Si O O O Si O Si O O O Si Si Si Si O O O O O O O O O O O Si Si O O Si O O Si O O O O O O O Hf Hf O O Hf O O O Hf O O Hf O Hf O O Hf O Hf O O Hf Hf O O Hf O O Hf O O O O Hf Hf Hf O O O O O Hf O Hf O O O O O O O O Hf Hf O O O Hf Hf Hf O O O O O O Hf Hf O Po O O Po Ra O Po O O Po Po O Po O O O O Ra O O O O", "tags": "0001010000110101000111100111100111110110010100100001100100011101111000111121211111212121212121111122121121212222111221222221121112212212122212221111111111111111111111", "positions_angstrom": [[9.522, 5.212, 6.54], [1.116, 10.161, 7.751], [8.882, 2.516, 6.534], [2.106, 9.518, 11.592], [2.77, 6.05, 5.708], [5.577, 5.936, 14.633], [8.828, 3.955, 5.757], [6.67, 3.954, 9.106], [2.35, 8.626, 5.826], [1.227, 9.735, 6.161], [8.29, 3.528, 12.552], [9.718, 5.686, 12.466], [7.623, 1.512, 6.267], [3.877, 8.127, 10.196], [9.323, 7.994, 6.48], [3.451, 4.363, 9.269], [2.025, 3.406, 5.446], [4.542, 7.228, 8.991], [2.175, 1.933, 7.496], [2.97, 0.385, 11.21], [6.664, 8.972, 11.064], [2.256, 4.147, 10.354], [2.436, 1.769, 11.843], [5.944, 7.46, 8.172], [6.15, 8.318, 6.792], [4.471, 10.49, 11.607], [9.355, 6.902, 13.465], [10.033, 8.047, 9.564], [2.871, 0.532, 9.61], [8.635, 5.38, 7.908], [1.447, 2.0, 6.039], [9.82, 9.576, 10.007], [6.128, 2.263, 11.184], [7.036, 6.006, 15.474], [9.52, 4.236, 11.778], [2.034, 3.383, 11.804], [1.71, 0.561, 5.318], [4.326, 3.06, 9.55], [6.646, 6.392, 11.558], [3.375, 7.465, 6.276], [9.518, 6.581, 5.698], [7.644, 7.681, 11.327], [7.717, 8.217, 6.372], [4.367, 5.708, 9.607], [3.365, 7.484, 7.902], [2.111, 4.739, 6.422], [2.383, 8.009, 10.938], [8.258, 4.146, 8.883], [6.875, 0.624, 7.433], [3.033, 4.495, 7.717], [9.944, 7.774, 7.986], [8.501, 1.37, 10.489], [0.417, 3.43, 12.045], [5.924, 9.937, 6.885], [8.842, 2.826, 8.132], [0.22, 1.324, 9.279], [4.935, 7.755, 5.821], [0.576, 4.932, 6.92], [10.242, 9.147, 5.792], [1.034, 7.61, 10.106], [9.275, 0.481, 9.411], [5.868, 2.622, 9.617], [5.98, 1.523, 8.425], [8.712, 7.3, 10.181], [5.592, 9.484, 12.199], [9.136, 4.364, 10.223], [0.242, 7.501, 13.99], [1.67, 0.915, 8.649], [10.326, 1.927, 6.162], [8.086, 10.448, 8.278], [2.845, 4.156, 12.975], [2.652, 6.936, 12.136], [4.266, 8.566, 15.54], [10.096, 1.688, 19.052], [1.41, 4.698, 24.677], [3.55, 2.667, 17.036], [8.416, 6.142, 23.147], [4.868, 2.42, 18.546], [8.424, 10.399, 21.025], [10.003, 10.359, 19.718], [0.828, 6.488, 18.551], [1.252, 0.881, 20.868], [6.659, 2.307, 22.671], [10.113, 6.245, 20.109], [1.404, 2.254, 24.615], [9.754, 7.843, 16.792], [3.159, 3.55, 24.254], [6.635, 8.13, 19.478], [6.66, 3.557, 24.258], [6.371, 0.275, 16.409], [4.914, 9.948, 24.674], [8.175, 8.205, 17.806], [10.157, 7.55, 22.656], [0.989, 2.675, 19.964], [4.916, 6.097, 20.947], [1.044, 9.542, 18.606], [6.97, 2.288, 16.131], [5.041, 2.89, 20.413], [6.664, 10.277, 22.861], [8.416, 9.954, 24.672], [9.089, 4.348, 17.646], [3.164, 5.021, 22.862], [3.23, 7.754, 17.954], [7.698, 8.547, 21.039], [10.16, 10.276, 22.85], [8.735, 10.062, 18.116], [3.158, 2.3, 22.666], [8.185, 6.387, 21.05], [4.914, 0.891, 23.152], [10.163, 8.803, 24.24], [1.411, 0.888, 23.139], [10.152, 2.304, 22.66], [2.064, 2.589, 15.474], [2.311, 6.898, 15.617], [2.008, 2.427, 18.352], [8.412, 2.262, 24.623], [4.914, 6.139, 23.15], [5.041, 2.495, 15.612], [3.165, 8.802, 24.244], [6.674, 7.555, 22.665], [3.167, 7.548, 22.661], [3.165, 10.273, 22.853], [4.908, 4.7, 24.682], [1.38, 6.011, 21.05], [8.27, 2.602, 17.57], [1.413, 7.506, 24.609], [4.902, 8.16, 12.903], [6.561, 5.847, 19.639], [4.304, 6.785, 16.601], [8.423, 7.511, 24.622], [6.662, 5.027, 22.868], [10.103, 4.284, 19.519], [8.411, 0.895, 23.145], [1.412, 6.134, 23.143], [1.181, 8.039, 17.34], [4.906, 2.257, 24.628], [8.329, 6.086, 18.489], [4.918, 7.507, 24.62], [8.413, 4.705, 24.679], [10.162, 5.021, 22.858], [3.162, 3.883, 20.248], [6.668, 8.804, 24.25], [10.159, 3.551, 24.25], [1.414, 9.948, 24.664], [7.698, 1.568, 12.423], [7.36, 4.592, 16.222], [0.024, 4.248, 16.362], [2.114, 8.387, 14.215], [3.587, 10.136, 19.402], [8.147, 1.842, 14.701], [4.822, 6.152, 12.561], [9.356, 8.222, 19.796], [5.039, 5.8, 18.286], [3.149, 5.885, 19.801], [1.714, 4.515, 15.029], [6.306, 10.319, 13.371], [4.72, 0.122, 15.284], [4.983, 1.051, 21.022], [3.312, 4.774, 16.419], [6.642, 7.208, 16.548], [6.653, 3.969, 20.015], [10.382, 1.119, 16.374], [1.338, 9.445, 15.727], [8.341, 6.379, 14.61], [3.523, 0.614, 16.896], [8.507, 8.028, 12.656]]}, "structure_after_r2SCAN": {"cell_angstrom": [10.5, 10.5, 30.0], "elements": "Si O Si O O O O O O Si O O O O Si Si O Si O Si O O O O Si O Si Si O O Si O O Si Si Si O O O Si O Si O O O Si Si Si Si O O O O O O O O O O O Si Si O O Si O O Si O O O O O O O Hf Hf O O Hf O O O Hf O O Hf O Hf O O Hf O Hf O O Hf Hf O O Hf O O Hf O O O O Hf Hf Hf O O O O O Hf O Hf O O O O O O O O Hf Hf O O O Hf Hf Hf O O O O O O Hf Hf O Po O O Po Ra O Po O O Po Po O Po O O O O Ra O O O O", "tags": "0001010000110101000111100111100111110110010100100001100100011101111000111121211111212121212121111122121121212222111221222221121112212212122212221111111111111111111111", "positions_angstrom": [[9.522, 5.212, 6.54], [1.116, 10.161, 7.751], [8.882, 2.516, 6.534], [2.063, 9.581, 11.57], [2.77, 6.05, 5.708], [5.339, 5.97, 14.553], [8.828, 3.955, 5.757], [6.67, 3.954, 9.106], [2.35, 8.626, 5.826], [1.227, 9.735, 6.161], [8.219, 3.599, 12.539], [9.627, 5.758, 12.471], [7.623, 1.512, 6.267], [3.859, 8.117, 10.209], [9.323, 7.994, 6.48], [3.44, 4.37, 9.274], [2.025, 3.406, 5.446], [4.542, 7.228, 8.991], [2.175, 1.933, 7.496], [2.923, 0.447, 11.208], [6.602, 9.05, 10.976], [2.244, 4.179, 10.362], [2.366, 1.825, 11.829], [5.944, 7.46, 8.172], [6.15, 8.318, 6.792], [4.418, 10.56, 11.604], [9.161, 6.956, 13.458], [10.015, 8.065, 9.565], [2.878, 0.563, 9.603], [8.635, 5.38, 7.908], [1.447, 2.0, 6.039], [9.818, 9.594, 10.008], [6.102, 2.263, 11.192], [6.776, 6.076, 15.428], [9.45, 4.302, 11.788], [1.97, 3.447, 11.823], [1.71, 0.561, 5.318], [4.318, 3.068, 9.545], [6.544, 6.47, 11.465], [3.375, 7.465, 6.276], [9.518, 6.581, 5.698], [7.558, 7.739, 11.251], [7.717, 8.217, 6.372], [4.355, 5.713, 9.607], [3.365, 7.484, 7.902], [2.111, 4.739, 6.422], [2.353, 8.064, 10.956], [8.258, 4.146, 8.883], [6.875, 0.624, 7.433], [3.033, 4.495, 7.717], [9.944, 7.774, 7.986], [8.485, 1.373, 10.48], [0.346, 3.489, 12.051], [5.924, 9.937, 6.885], [8.842, 2.826, 8.132], [0.224, 1.327, 9.277], [4.935, 7.755, 5.821], [0.576, 4.932, 6.92], [10.242, 9.147, 5.792], [1.012, 7.63, 10.124], [9.265, 0.498, 9.416], [5.861, 2.625, 9.619], [5.98, 1.523, 8.425], [8.674, 7.339, 10.155], [5.581, 9.581, 12.152], [9.126, 4.399, 10.216], [-0.004, 7.595, 14.05], [1.67, 0.915, 8.649], [10.326, 1.927, 6.162], [8.086, 10.448, 8.278], [2.723, 4.216, 13.018], [2.617, 7.052, 12.201], [3.978, 8.575, 15.53], [9.735, 1.673, 19.042], [0.995, 4.721, 24.682], [3.227, 2.617, 17.044], [8.001, 6.166, 23.152], [4.552, 2.486, 18.525], [8.019, 10.413, 21.009], [9.636, 10.36, 19.761], [0.449, 6.451, 18.577], [0.845, 0.866, 20.869], [6.244, 2.33, 22.676], [9.719, 6.236, 20.15], [0.989, 2.277, 24.62], [9.386, 7.784, 16.806], [2.744, 3.573, 24.259], [6.275, 8.15, 19.49], [6.245, 3.58, 24.263], [6.175, 0.326, 16.385], [4.498, 9.971, 24.679], [7.831, 8.225, 17.847], [9.742, 7.573, 22.662], [0.639, 2.64, 19.93], [4.5, 6.115, 20.946], [0.652, 9.484, 18.642], [6.658, 2.403, 16.116], [4.655, 2.89, 20.415], [6.248, 10.3, 22.866], [8.001, 9.978, 24.677], [8.823, 4.418, 17.631], [2.748, 5.044, 22.867], [2.85, 7.686, 17.934], [7.309, 8.564, 21.069], [9.745, 10.299, 22.855], [8.406, 10.059, 18.11], [2.743, 2.323, 22.671], [7.79, 6.395, 21.063], [4.499, 0.914, 23.157], [9.748, 8.826, 24.245], [0.996, 0.911, 23.144], [9.737, 2.327, 22.665], [1.793, 2.55, 15.415], [2.082, 6.833, 15.524], [1.678, 2.319, 18.321], [7.997, 2.285, 24.628], [4.499, 6.162, 23.156], [4.727, 2.496, 15.588], [2.75, 8.825, 24.249], [6.259, 7.578, 22.67], [2.752, 7.571, 22.666], [2.75, 10.296, 22.858], [4.492, 4.723, 24.687], [1.021, 6.092, 21.048], [7.994, 2.689, 17.528], [0.998, 7.53, 24.615], [4.936, 8.272, 12.907], [6.186, 5.84, 19.687], [3.99, 6.764, 16.623], [8.008, 7.534, 24.627], [6.248, 5.05, 22.873], [9.784, 4.278, 19.511], [7.996, 0.918, 23.15], [0.998, 6.157, 23.148], [0.793, 8.017, 17.381], [4.491, 2.28, 24.633], [7.961, 6.069, 18.524], [4.504, 7.53, 24.625], [7.998, 4.728, 24.684], [9.747, 5.044, 22.863], [2.749, 3.892, 20.204], [6.254, 8.828, 24.255], [9.744, 3.574, 24.255], [0.999, 9.971, 24.67], [7.665, 1.618, 12.428], [7.084, 4.658, 16.163], [-0.214, 4.284, 16.349], [1.874, 8.416, 14.297], [3.169, 10.061, 19.491], [7.765, 2.007, 14.619], [4.751, 6.287, 12.524], [8.976, 8.222, 19.82], [4.727, 5.813, 18.274], [2.744, 5.891, 19.825], [1.46, 4.473, 15.034], [6.315, 10.479, 13.256], [4.52, 0.131, 15.318], [4.575, 1.069, 21.016], [2.995, 4.744, 16.45], [6.353, 7.251, 16.498], [6.27, 3.976, 20.074], [10.121, 1.119, 16.423], [1.087, 9.419, 15.8], [8.066, 6.424, 14.525], [3.294, 0.563, 16.856], [8.371, 8.094, 12.607]]}, "run_times": ["melt and quench of 2 cells with the learned potential PET-MAD, 64 runs (166 atoms): 2,063 to 6,003 s each on 4 vCPUs (AMD EPYC, Intel Xeon).", "r²SCAN relaxation, 128 runs (166 atoms): 557 to 3,109 s each on 16 vCPUs (AMD EPYC, Intel Xeon).", "HSE06 single point, 4 runs (166 atoms): 847 to 1,569 s each on 16 vCPUs (AMD EPYC, Intel Xeon)."]}